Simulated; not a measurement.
{"formula": "Y4CuO7", "space_group": "C2/m", "property": "effective masses", "method": {"name": "r²SCAN without spin–orbit coupling or phonons, as the bare bands' conductivity masses, averaged over each edge's carriers at 300 K", "program": "The DFT code and BoltzTraP2 26.3.1", "known_error": "We have no test on magnets, whose masses depend strongly on the functional."}, "notes": ["A carrier's mass is the harmonic mean over directions.", "The distance to the next band is the least at one k-point, among the states within 0.1 eV of the edge.", "The moments are held in their order, which a real crystal may have lost at 300 K. Another order, even of nearly the same energy, can halve or double a heavy mass.", "Values are capped at 50 mₑ. A heavier mass is only rough, and the interpolation's noise can make it far too light.", "The remaining notes are on the crystal's structure and ground state.", "r²SCAN can choose the wrong magnetic order, or give one to a crystal that really has none."], "caution": "Some of these results are doubtful; see the notes after them.", "structure": {"cell": {"a": 12.511, "b": 3.842, "c": 8.905, "beta": 133.77}, "sites": [["Y", "4i", 0.2531, 0, 0.8446], ["Y", "4i", 0.4134, 0, 0.6044], ["Cu", "2a", 0, 0, 0], ["O", "2b", 0, 0.5, 0], ["O", "4i", 0.0899, 0, 0.8917], ["O", "4i", 0.2056, 0, 0.5575], ["O", "4i", 0.3664, 0, 0.3026]], "relaxed_in": "r²SCAN", "starting_structure": "a calculated one from the Alexandria database"}, "values": {"electron_mass_mₑ": 2.6, "electron_masses_by_direction_mₑ": {"along b": 0.89, "at 10° from a": "over 50", "at 10° from the normal to the ab plane": "over 50"}, "electron_density_of_states_mass_mₑ": 9.5, "effective_density_of_conduction_states_at_300_K_per_cm3": 7.3e+20, "distance_to_the_next_conduction_band_of_its_spin_eV": 2.08, "hole_mass_mₑ": 0.95, "hole_masses_by_direction_mₑ": {"along b": 0.32, "at 21° from c": 46, "at 21° from the normal to the bc plane": "over 50"}, "hole_density_of_states_mass_mₑ": 5.3, "effective_density_of_valence_states_at_300_K_per_cm3": 3.1e+20, "distance_to_the_next_valence_band_of_its_spin_eV": 0.84}, "ground_state": {"method": "r²SCAN", "program": "dft", "energy_above_hull_meV_per_atom": 59, "magnetic_order": "antiferromagnetic"}, "notes_on_the_results": {"notes": ["Electrons: 0.89 mₑ along b, 94 at 10° from a and 520 at 10° from the normal to the ab plane, with a harmonic mean of 2.64. Their density-of-states mass, with all bands and valleys, is 9.47 mₑ. At the edge's own wavevector, the next band of its spin lies 2.52 eV higher. Among the states within 0.1 eV of the edge, that vertical distance falls to about 2.08 eV.", "Holes: 0.32 mₑ along b, 45.6 at 21° from c and 210 at 21° from the normal to the bc plane, with a harmonic mean of 0.95. Their density-of-states mass, with all bands and valleys, is 5.31 mₑ. At the edge's own wavevector, the next band of its spin lies 1.01 eV lower. Among the states within 0.1 eV of the edge, that vertical distance falls to about 0.84 eV.", "The gap of these bands, 1.33 eV, is well under HSE06's, 3.63, but HSE06 can overstate the gaps of such compounds, so either may be the nearer.", "The magnetic cell is twice as large as the crystal's primitive cell. That folds the bands, so the next band can be the same one, brought from another wavevector.", "The remaining notes are on the crystal's structure and ground state.", "Without a U, the gap in r²SCAN of a compound with moments on an open d shell can be several times too narrow."]}, "run_times": {"this_property": ["r²SCAN single point with band energies, 5 runs (24 atoms, 144 k-points, spin-polarised): from 33 s (bands at 91 k-points) to 64 s (bands at 276 k-points) on 16 vCPUs (AMD EPYC), summing to 4.5 min.", "BoltzTraP2, band interpolation and Boltzmann transport (24 atoms, 4 bands, 613 irreducible k-points): 9 s on 4 vCPUs (AMD EPYC).", "Together these used 72 vCPU-minutes."]}}